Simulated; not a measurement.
{"formula": "Sn2TeSe6", "space_group": "C2/m", "property": "dielectric response", "method": {"name": "r²SCAN perturbation theory for the field, and r²SCAN+rVV10 finite displacements for the vibrations, at 0 K", "program": "dft", "known_error": "In our tests against measurements, in r²SCAN, electronic permittivities of main-group and closed-shell compounds were typically 4% too high (65 crystals), and static ones from 20 to 40 were 16% off (20, mostly measured at room temperature)."}, "notes": ["In our tests on crystals that have gaps under 1.5 eV and no Pb or Bi, the electronic permittivity was up to 40% off.", "The indices and the reflectance, at normal incidence, hold well below the gap and above the vibrations, and the polarisability is by Clausius and Mossotti's relation. A single permittivity is a mean over directions, and the single index and the reflectance follow from the mean electronic permittivity. The principal indices are listed lowest first, and the birefringence is their spread.", "Tensors have x along a and y in the plane of a and b, and a Born tensor is that of the atom at its site's listed position, with a row for each direction of the field. An element's sites are numbered in the structure's order.", "The listed frequencies are harmonic, at Γ and transverse, with each degenerate set given once. Stability away from Γ wasn't calculated.", "The values leave out spin–orbit coupling."], "caution": "Some of these results are doubtful; see the notes after them.", "structure": {"cell": {"a": 16.674, "b": 3.864, "c": 7.734, "beta": 103.06}, "sites": [["Sn", "4i", 0.3327, 0, 0.6649], ["Te", "2a", 0, 0, 0], ["Se", "4i", 0.1725, 0, 0.0898], ["Se", "4i", 0.166, 0, 0.5824], ["Se", "4i", 0.5002, 0, 0.7376]], "relaxed_in": "r²SCAN+rVV10", "starting_structure": "a calculated one from the Alexandria database"}, "values": {"static_permittivity": 36.3, "electronic_permittivity": 12.3, "ionic_permittivity": 24.0, "refractive_index": 3.5, "principal_refractive_indices": [2.85, 3.76, 3.811], "birefringence": 0.961, "reflectance_below_the_gap": 0.309, "electronic_polarisability_Å3_per_formula_unit": 45.8, "static_permittivity_tensor": [[21.2, 0, 14.0], [0, 63.5, 0], [14.0, 0, 24.0]], "electronic_permittivity_tensor": [[10.7, 0, 3.0], [0, 14.5, 0], [3.0, 0, 11.6]], "born_charges_e": [{"site": "Sn", "mean": 4.04, "tensor": [[2.95, 0, 2.36], [0, 4.98, 0], [2.04, 0, 4.2]]}, {"site": "Te", "mean": 5.57, "tensor": [[4.34, 0, 1.86], [0, 8.73, 0], [2.31, 0, 3.63]]}, {"site": "Se1", "mean": -2.31, "tensor": [[-2.79, 0, -1.59], [0, -2.06, 0], [-1.83, 0, -2.08]]}, {"site": "Se2", "mean": -1.85, "tensor": [[-1.35, 0, -0.84], [0, -2.41, 0], [-0.79, 0, -1.77]]}, {"site": "Se3", "mean": -2.67, "tensor": [[-0.97, 0, -0.85], [0, -4.88, 0], [-0.57, 0, -2.16]]}], "infrared_active_frequencies_cm-1": [46, 66, 74, 102, 112, 112, 143, 146, 163, 176, 210, 246], "permittivity_that_each_adds": [0.0, 0.15, 13.8, 1.94, 0.1, 3.33, 2.25, 2.3, 0.0, 0.01, 0.0, 0.12], "other_optical_frequencies_cm-1": [49, 65, 103, 112, 132, 142, 154, 160, 165, 177, 183, 214], "highest_polar_longitudinal_frequency_cm-1": 252}, "ground_state": {"method": "r²SCAN+rVV10", "program": "dft", "energy_above_hull_meV_per_atom": 8, "magnetic_order": "none"}, "notes_on_the_results": {"notes": ["Light that passes straight through the layers has indices of 3.760 and 3.811, which differ by 0.051. The least direct gap is only 1.08 eV in r²SCAN+rVV10, whose gaps are usually too narrow, so the electronic permittivity and the figures that grow with it may be too large. In our tests r²SCAN's ε∞ was 7% above measurement in GaAs, but 29% in Cu₂O, whose band edge has d states.", "For a field straight across the layers the static permittivity is 8.58. Of the 24.0 that the ions add to the mean permittivity, 13.8 comes from the vibration at 74 cm⁻¹ (kinetic energy 51% Se and 49% Te), 3.33 from that at 112 cm⁻¹ (58% Se and 32% Te) and 2.30 from that at 146 cm⁻¹ (52% Sn and 47% Se). The lowest vibration that adds 0.1 or more is at 66 cm⁻¹ (50% Se, 31% Te and 19% Sn), and adds 0.15. The polar vibrations' mean frequency, weighted by what each adds and taken over inverse squares, is 86 cm⁻¹.", "The lowest optical vibration's kinetic energy is 50% Se, 34% Te and 16% Sn, and the highest one's 44% Se, 35% Sn and 21% Te.", "The structure's symmetry forbids piezoelectricity.", "The remaining notes are on the crystal's structure and ground state.", "In r²SCAN+rVV10, a gap as narrow as this crystal's is often half the real one, or less."]}, "run_times": {"this_property": ["r²SCAN+rVV10 finite-difference Γ-point phonons with their ground state (9 atoms, 96 k-points): 90 s on 16 vCPUs (AMD EPYC).", "r²SCAN DFPT permittivity and Born charges with their ground state (9 atoms, 96 k-points, 288-point k-mesh for the density and further k-points of its own for the field's response): 2.0 min on 16 vCPUs (AMD EPYC).", "Together these used 55 vCPU-minutes."]}}